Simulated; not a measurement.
{"formula": "Rh2ZrAl", "space_group": "I4/mmm", "property": "optical response and colour of a metal", "method": {"name": "r²SCAN", "program": "dft", "known_error": "In our tests on 21 metals, its reflectance near 633 nm missed the measured one by 4 percentage points in the median, but by 19 to 28 in copper, TiN and AuAl₂, and in an earlier test by 38 in VN."}, "notes": ["The spectrum is that of independent particles, without local fields or spin–orbit coupling. The free electrons' damping isn't calculated, but taken as 0.1 eV. The transitions between bands are smeared by 0.1 eV, and their lifetimes, which would smooth peaks and dips, are left out.", "A reflectance is a flat surface's at normal incidence, and the colour is that of its mirror reflection in daylight. They and ε are means over polarisations. The film is free-standing and has that mean ε, and the sunlight is AM1.5G. The sphere is far smaller than the wavelength, and a value for a range is a mean over photon energy. The dip is the lowest clear local minimum from 390 to 750 nm, and its place is only rough.", "The lowest plasmon is taken as the first energy at which ε₁ rises through zero with an ε₂ under 2, or under 5 if that zero is sharp. The strongest peak of energy loss can lie far higher. Over 8 eV ε₁ often grazes zero, so the plasmon can be many eV wide, and another zero could have counted. Its energy hasn't been tested against measurement."], "caution": "Some of these results are doubtful; see the notes after them.", "values": {"unscreened_plasma_energy_of_free_electrons_eV": 4.62, "least_unscreened_plasma_energy_over_polarisations_eV": 1.83, "polarisation_of_plasmon_and_onset": "along c", "lowest_plasmon_eV": 16.34, "interband_onset_eV": null, "reflectance_percent": {"450 nm": 39, "550 nm": 45, "633 nm": 48, "650 nm": 50}, "permittivity_at_633_nm": {"ε1": 6.2, "ε2": 20}, "dip_in_reflectance": {"wavelength_nm": 470, "reflectance_percent": 39}, "interband_ε2": {"0.5 eV": 15, "0.75 eV": 14, "1 eV": 18, "1.25 eV": 18, "1.5 eV": 18, "2 eV": 20, "3 eV": 15, "5 eV": 13}, "colour_CIELAB": {"L*": 73, "a*": 1, "b*": 6, "C*": 6}, "sunlight_absorbed_by_an_opaque_piece_percent": 46, "daylight_through_a_10_nm_film_percent": 27, "width_of_hyperbolic_range_eV": 0.65, "absorption_of_a_small_sphere_in_water_um2_per_um3": {"400 to 700 nm": 13, "700 to 1350 nm": 4.6}, "mean_interband_ε2_from_800_to_2500_nm": 17}, "structure": {"cell": {"a": 4.277, "c": 6.81}, "sites": [["Rh", "4d", 0, 0.5, 0.25], ["Zr", "2a", 0, 0, 0], ["Al", "2b", 0, 0, 0.5]], "relaxed_in": "r²SCAN", "starting_structure": "a calculated one from the Open Quantum Materials Database"}, "ground_state": {"method": "r²SCAN", "program": "dft", "energy_above_hull_meV_per_atom": 0, "magnetic_order": "none"}, "notes_on_the_results": {"notes": ["The free electrons' plasma energy is 4.62 eV (1.8 across c and 7.6 along c). The plasmon is given for light polarised along c, where the crystal conducts best. That polarisation's ε₁ first rises through zero at 1.98 eV, but with an ε₂ of 6.2 that is too damped to count as a plasmon. The lowest zero that is sharp, or has little loss, is the plasmon at 16.34 eV.", "Up to 8 eV, the mean ε₂ of the transitions between bands has local peaks of 20 at 1.9 eV and 20 at 3.6 eV. For light polarised along c, the ε₂ of the transitions between bands is already over 1 at 0.3 eV, the lowest energy that is looked at, so no onset is given. A clear window, in which it stays under 1 just above the plasmon, is looked for only where the plasmon lies under 5 eV.", "At 633 nm, by axis, ε is 9.6 + 27i across c and −0.47 + 6.1i along c. Depending on the polarisation, it reflects 55% across c and 36% along c, a contrast of 19 points.", "Between 0.5 and 5 eV, a small sphere of it in water absorbs with its most prominent peak at 1.84 eV, where its cross-section for each volume is 15 μm² per μm³ and ε is −3.0 + 5.9i for the polarisation that absorbs most. By 5 eV that cross-section has risen further, to 39. The sphere's plasmon needs ε₁ near −3.5 and a small ε₂.", "From 0.53 eV to 1.18 eV the crystal is hyperbolic: ε₁ is negative for one polarisation and positive for another, and in both larger in size than ε₂. The loss matters least at 0.77 eV, where ε is 25 + 19i across c and −76 + 19i along c. Its lower end is set by the positive ε₁, and just beyond it ε is 22 + 22i across c. Its upper end is set by the positive ε₁, and just beyond it ε is 23 + 23i across c.", "Its free electrons move almost only along one direction. Such a metal often opens a gap by a Peierls distortion, which needs a larger cell or less symmetry than the relaxation allows.", "The remaining notes are on the crystal's structure and ground state.", "Learned potentials relaxed some other structures of this formula and put them higher, and DFT didn't calculate them, so one may still be lower."]}, "run_times": {"this_property": ["r²SCAN single point with independent-particle optics (4 atoms, 10×10×10 k-mesh, 35 empty bands, k·p interpolation between the k-points): 2.9 min on 4 vCPUs (AMD EPYC)."]}}